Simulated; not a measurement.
{"formula": "Ti8CoAl2", "space_group": "Immm", "property": "orbital make-up of the electronic states", "method": {"name": "r²SCAN, with Löwdin's projections of the states", "program": "our DFT code", "known_error": "In our tests on 61 crystals, our DFT code and VASP agreed within 0.05 eV on a centre and 1 point on a share nine times in ten, but another choice of orbitals often changes a share by 10 to 60% of itself, and typically moves a centre by 0.1 eV, or by 0.3 for an early metal's d and 0.7 for a metal's p."}, "notes": ["Our DFT code projects the states on free atoms' orbitals, made orthogonal by Löwdin's method, and our own script averages over energy, so counts and shares are approximate.", "A shell's centre is the mean energy of the middle 80% of its filled states, over all its element's atoms, and its marks are the means around their 10% and 90% points. Its count includes its share of the bonds, so a formally empty shell has one too.", "Energies are from the Fermi level, and states are counted down to −12 eV, or −17 for Ti 3d and Al 3p. A shell may have gaps between its marks, so its centre is a mean and needn't be a level. Weight in a distant band can pull a mark far out, and the centre too.", "Densities of states are of both spins, and are converged to about 5%, except beside narrow peaks and in dips. Those at the Fermi level are averaged over about 0.1 eV, so beside a steep edge they take in its tail.", "The rest of the states lies in shells that aren't named, such as most elements' outer s, or in no orbital, as between the atoms. Most metals' empty p shells aren't projected on, so their neighbours' counts and shares take in part of that weight.", "The remaining notes are on the crystal's structure and ground state.", "r²SCAN puts the magnetic metals Cr, Fe and Co too low in energy beside many of their compounds, so one that has been made can seem unstable, most of all where that element is among its competing phases.", "r²SCAN can give a metal moments that are too large, or that the real one lacks, and can choose the wrong order."], "values": {"filled_shells": {"Ti 3d": {"electrons_per_atom": 2.9, "centre_eV": -1.46, "lower_mark_eV": -3.3, "upper_mark_eV": -0.4}, "Co 3d": {"electrons_per_atom": 7.8, "centre_eV": -2.64, "lower_mark_eV": -3.3, "upper_mark_eV": -1.6}, "Al 3p": {"electrons_per_atom": 2.7, "centre_eV": -2.4, "lower_mark_eV": -4.3, "upper_mark_eV": -0.9}}, "states_at_the_fermi_level_per_eV_per_atom": 0.72, "mean_states_per_eV_per_atom_in_ranges_from_the_fermi_level": {"−1.5 to 0 eV": 1.01, "−0.3 to 0 eV": 0.7, "0 to 0.3 eV": 0.96, "0 to 1.5 eV": 1.11}, "shares_at_the_fermi_level_percent": {"Ti 3d": 81, "Co 3d": 6, "Al 3p": 5, "the rest": 8}, "states_at_the_fermi_level_per_eV_per_atom_of_its_element": {"Ti 3d": 0.8, "Co 3d": 0.45, "Al 3p": 0.19}}, "structure": {"cell": {"a": 4.556, "b": 6.025, "c": 13.136}, "sites": [["Ti", "4g", 0, 0.2677, 0], ["Ti", "4i", 0, 0, 0.1784], ["Ti", "8l", 0, 0.234, 0.3697], ["Co", "2b", 0, 0.5, 0.5], ["Al", "4j", 0.5, 0, 0.3116]], "relaxed_in": "r²SCAN", "starting_structure": "a calculated one from the Alexandria database"}, "ground_state": {"method": "r²SCAN", "program": "our DFT code", "energy_above_hull_meV_per_atom": 90, "magnetic_order": "antiferromagnetic"}, "notes_on_the_results": {"notes": ["Within 1.5 eV of the Fermi level the density of states, per eV and atom and averaged over about 0.1 eV, is highest (1.52) at −0.75 eV. It stays above half of that from −2.08 to −0.33 eV, which reaches beyond those 1.5 eV. Within 1.5 eV of the Fermi level it is lowest (0.69) at −0.25 eV."]}, "run_times": {"this_property": ["Our DFT code, r²SCAN single point with density of states (22 atoms, 144 k-points, 825-point k-mesh for the density of states, spin-polarised): 1.9 min on 16 vCPUs (AMD EPYC)."]}}